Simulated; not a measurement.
{"formula": "PdTe2O5", "space_group": "C2/c", "property": "surface energy and band edges", "of": {"face": "(1 1 -2)", "termination": "O, with O at 0.18 Å and O at 0.75 Å beneath it as cut"}, "method": {"name": "r²SCAN+rVV10 on a slab, with HSE06 for the band edges that are marked so", "program": "dft", "known_error": "In our tests on ten faces, ionisation energies were on average 0.4 eV off in HSE06 and 0.8 in r²SCAN, and up to 1.1 and 1.7 too low (MgO), and seven faces' affinities 0.3 and 0.4 eV off on average, and up to 0.9 and 1.2; the surface energy is untested."}, "notes": ["The band edges are the crystal's own, and leave out the face's states in the gap.", "Layers, chains or molecules can stay where the learned potential left them, with forces under the limit, so the outer atoms' moves are unsure.", "The slab is bare and stoichiometric. A learned potential (PET-OMat) chose its cut and starting positions, from which r²SCAN+rVV10 relaxed it, with its middle held. A reconstruction may have been missed.", "The values leave out spin–orbit coupling."], "caution": "Some of these results are doubtful; see the notes after them.", "structure": {"cell": {"a": 12.422, "b": 5.406, "c": 7.456, "beta": 111.59}, "sites": [["Pd", "4a", 0, 0, 0], ["Te", "8f", 0.1546, 0.4616, 0.3411], ["O", "4e", 0, 0.5896, 0.25], ["O", "8f", 0.1307, 0.2402, 0.1363], ["O", "8f", 0.1368, 0.2312, 0.5223]], "relaxed_in": "r²SCAN+rVV10", "starting_structure": "a calculated one from the Open Quantum Materials Database", "slab": {"atoms": 96, "thickness_A": 18.4, "surface_cell": {"a": 6.77, "b": 11.22, "gamma": 90.3}}}, "values": {"surface_energy_J_per_m2": 0.44, "ionisation_energy_eV": 4.46, "electron_affinity_eV": 3.41, "ionisation_energy_hse06_eV": 5.31, "electron_affinity_hse06_eV": 2.72, "gap_at_face_eV": 0.83, "empty_surface_states_below_conduction_bottom_eV": 0.22, "tensile_surface_stress_averaged_over_directions_N_per_m": 1.0, "outer_atoms_move_out_from_slab_middle_A": {"O": -1.39}}, "ground_state": {"method": "r²SCAN+rVV10", "program": "dft", "energy_above_hull_meV_per_atom": 72, "magnetic_order": "none"}, "notes_on_the_results": {"notes": ["Relaxing forms new Te–O bonds of 1.84 Å in place of severed ones.", "It moves O atoms by up to 2.1 Å, so the values are of a face that has rearranged, and may no longer end as it was cut.", "The surface stress isn't converged with thickness: a thinner slab gives 0.7 N/m.", "The cut breaks 5.3 Te–O (1.88 to 1.91 Å) bonds per nm², besides 2.6 Pd–O (2.90 Å) contacts, for the two new faces together.", "The remaining notes are on the crystal's structure and ground state.", "In our tests on compounds of Rh, Ir, Pd, Pt or Au with oxygen or a halogen, so narrow a gap in r²SCAN+rVV10 was typically 45 to 65% narrower than HSE06's, which may itself be too wide."]}, "run_times": {"this_property": ["The learned potential PET-OMat, first guess at the structure, which DFT may not use (16 atoms): 7 s on 4 vCPUs (AMD EPYC).", "The learned potential PET-OMat, screening and relaxations of candidate slabs, 3 runs (at most 128 atoms): from 2.5 min (1 face) to 8.4 min (14 faces) on 16 vCPUs, summing to 14 min.", "r²SCAN+rVV10 relaxation in a fixed cell, 6 runs (cell with vacuum): from 13 s (32 atoms, 9 k-points, 6 steps) to 3.4 min (96 atoms, 8 k-points, 10 steps) on 16 vCPUs, summing to 7.5 min.", "r²SCAN+rVV10 single point, 10 runs: from 11 s (16 atoms, 140 k-points) to 1.8 min (96 atoms, 15 k-points, cell with vacuum) on 16 vCPUs, summing to 5.4 min.", "r²SCAN+rVV10 single point, 2 runs: 8 s (16 atoms, 60 k-points) and 12 s (32 atoms, 6 k-points, cell with vacuum) on 4 vCPUs (AMD EPYC).", "r²SCAN+rVV10 single point with band energies, 3 runs (cell with vacuum): from 34 s (48 atoms, 12 k-points, bands at 22 k-points) to 3.5 min (80 atoms, 20 k-points, bands at 20 k-points) on 16 vCPUs (Intel Xeon), summing to 6.5 min.", "r²SCAN+rVV10 single point with band energies, 2 runs (16 atoms, bands at 1 k-point): 6 s (36 k-points) and 7 s (60 k-points) on 4 vCPUs (AMD EPYC).", "HSE06 single point with band energies (16 atoms, 60 k-points, bands at 1 k-point): 29 s on 16 vCPUs (Intel Xeon).", "HSE06 single point, 3 runs (cell with vacuum): from 25 s (32 atoms, 6 k-points) to 1.9 min (64 atoms, 6 k-points) on 16 vCPUs (AMD EPYC), summing to 3.7 min.", "Together these used 10 vCPU-hours.", "These runs were for 3 cuts of its faces together."]}}